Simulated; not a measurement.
{"what": "The least recoil energy that knocks AlCl off a surface, as in sputtering and in the ion step of plasma atomic layer etching", "surface": "bare Al(111), then modified (added Cl: 4 in the cell, or 4.8 per nm²)", "kick": "It's given to the group AlCl, led by its Al, along the outward normal. All its atoms get the same velocity, whereas a real collision usually hits one. Of a recoil of the Al alone, only 43% would be the motion of the group as a whole, so its threshold could be quite different.", "series": "Other records change the material, its ending, the modifier, its coverage, the kicked atoms or the angle.", "method": "Born–Oppenheimer molecular dynamics in plane-wave PAW DFT, with r²SCAN in VASP, a cutoff of 400 eV and no dipole correction. It has a shifted 2×2 mesh, Gaussian smearing of 0.2 eV, whose free energy it follows, and the PAW files Al and Cl.", "search": "The kicked atoms are given one common velocity, and the rest start still, at 0 K. Velocity Verlet moves them on VASP's forces, with no thermostat and a time step that keeps each move under about 0.1 Å. As bonds stretch, the electrons are solved again from spin-polarised starts, and a lower state is taken. A trial near the threshold then goes back to about where that state became the lower. The energy that it still gains is added to the outward motion of the kicked atoms and their ligands. A trial ends once the leading atom has turned back, or has come clear, with whatever it carries, by 2.5 Å more than the covalent radii's sum and at least 4 Å, or by 0.8 Å less once it's over the whole slab and pulled by under 0.2 eV/Å. One that does neither in 1.6 ps or 700 steps, or that nears the slab's next image, counts as not leaving. One that is clear counts as leaving if it has energy to spare. That is its kinetic energy along the normal, less the binding that remains and the numerical drift of the total energy, of which a hot molecule, or one with atoms that weren't kicked, is charged only its rise's share. The binding comes from the slab and the fragment calculated apart, each neutral and as it stands. Kicks are tried until one that takes it off and one that doesn't lie within 6%. That assumes that a stronger kick never does less, which can fail where the atom runs into others or can take them with it. Where that seemed likely, a weaker kick was tried too.", "limits": "This is one site and one direction, and counts only the first flight. What leaves is taken to be neutral, and the electrons stay in their lowest state that was found. Their total spin is free to change, which a real flight may be too quick for, and would then cost more. There are no vibrations, which would spread the threshold, and no spin–orbit coupling, which would lower it for a heavy open-shell atom. It isn't the ion energy at which sputtering begins, since an ion passes on only part of its energy, and that has to be turned outwards.", "check_against_measurements": "Three thresholds in r²SCAN were checked against electron-beam damage. A threshold's largest part is the energy to free an atom, which was checked by 24 elements' cohesive energies, without zero-point or spin–orbit terms. In r²SCAN those are a mean of 0.36 eV (6%) off, and the differences between elements 0.51 eV (25%), of which 94% have the right sign. The three thresholds meet the marks that were set beforehand, but those differences miss theirs, of 20%, so a comparison between elemental solids is rough. Al's own cohesive energy is 3.61 eV, 6.5% over the measured one (Kittel, 2005). Its bonds to other elements weren't checked.", "slab": "Al₆₀Cl₄, over 83 Å². The slab was cut from the bulk crystal, with 5 atomic layers. The lowest 2 are held at the bulk's places. The modified layer is the lowest, in r²SCAN+rVV10 in our DFT code, of those that learned potentials proposed after 6,603 trial structures. A plasma leaves a layer that is less ordered, and often thicker. Its lattice is r²SCAN+rVV10's, from our DFT code. Its free atoms were relaxed in r²SCAN in VASP, to a largest force of 0.04 eV/Å.", "threshold_in_r²SCAN": {"eV": 6.57, "between_eV": [6.399, 6.75], "found": "as the middle of those two kicks, to within 2.7%", "the_Al_leaves_just_above_it_as": "AlCl₃"}, "doubts": ["Some of these results are doubtful; see the notes after them."], "the_kicked_atoms": {"about": "In r²SCAN, before the kick. Bonds are judged by distance, up to 1.25 times the covalent radii's sum, but none is counted between a compound's cations, and only one for an H on a non-metal. Bader's charges scatter by about 0.1 e between like atoms.", "kicked_mass_Da": 62.4, "depth_of_the_Al_under_the_highest_atom_Å": 2.08, "bonds_to_the_rest_Å": {"Al–Cl": [2.17, 2.17, 2.19]}, "bonds_within_the_group_Å": {"Al–Cl": [2.08]}, "Bader_charges_e": {"the_kicked_Al": 2.38, "the_whole_group": 1.59, "mean_of_the_atoms_that_hold_it": {"Cl": -0.84}}}, "frozen_removal_energy": {"about": "The energy to take the kicked atoms far away with every atom frozen, theirs and the slab's, as single points on the r²SCAN structure. The slab and the free atoms are each neutral, and each the lowest that a few starting spins led to. The other methods start from r²SCAN's electronic states, and only rVV10 has long-range dispersion. Nothing relaxes, so it's more than a desorption energy.", "eV": {"r²SCAN": 5.77, "r²SCAN+rVV10": 5.91, "PBEsol": 5.52, "RPBE": 4.72}, "the_methods": "agree that it costs energy", "spread_eV": 1.19, "spread_%_of_r²SCAN's": 20.5, "moments_in_r²SCAN_μB": {"free AlCl": 0, "the slab that is left": 0.0}}, "trials_in_r²SCAN": [{"kick_eV": 5.439, "outcome": "AlCl₄ comes clear, but would fall back", "after_fs": 296, "steps_calculated": 90, "highest_rise_of_the_group's_centre_Å": 2.83, "kinetic_energy_along_the_normal_eV": 0.05, "binding_that_remains_eV": 1.49, "spare_eV": -1.44, "gained_by_changes_of_spin_state_eV": 0.03, "drift_of_the_total_energy_%_of_the_kick": 0.0}, {"kick_eV": 6.065, "outcome": "AlCl₄ comes clear, but would fall back", "after_fs": 326, "steps_calculated": 102, "highest_rise_of_the_group's_centre_Å": 2.93, "kinetic_energy_along_the_normal_eV": 0.03, "binding_that_remains_eV": 1.64, "spare_eV": -1.6, "gained_by_changes_of_spin_state_eV": 0.01, "drift_of_the_total_energy_%_of_the_kick": -0.6}, {"kick_eV": 6.399, "outcome": "AlCl₄ comes clear, but would fall back, and is so stretched that it may come apart", "kicked_atoms_that_tore_off_the_Al": ["Cl"], "after_fs": 280, "steps_calculated": 91, "highest_rise_of_the_group's_centre_Å": 2.94, "kinetic_energy_along_the_normal_eV": 0.07, "binding_that_remains_eV": 1.25, "spare_eV": -1.17, "gained_by_changes_of_spin_state_eV": 0.01, "drift_of_the_total_energy_%_of_the_kick": -0.4}, {"kick_eV": 6.75, "outcome": "AlCl₃ leaves", "after_fs": 312, "steps_calculated": 101, "highest_rise_of_the_group's_centre_Å": 3.17, "kinetic_energy_along_the_normal_eV": 0.16, "binding_that_remains_eV": 0.04, "spare_eV": 0.13, "gained_by_changes_of_spin_state_eV": 0.03, "drift_of_the_total_energy_%_of_the_kick": -0.3}, {"kick_eV": 7.941, "outcome": "AlCl₄ comes clear, but would fall back", "after_fs": 349, "steps_calculated": 115, "highest_rise_of_the_group's_centre_Å": 2.94, "kinetic_energy_along_the_normal_eV": 0.03, "binding_that_remains_eV": 1.27, "spare_eV": -1.23, "gained_by_changes_of_spin_state_eV": 0.01, "drift_of_the_total_energy_%_of_the_kick": -0.7}, {"kick_eV": 8.378, "outcome": "AlCl₃ leaves", "after_fs": 215, "steps_calculated": 83, "highest_rise_of_the_group's_centre_Å": 2.39, "kinetic_energy_along_the_normal_eV": 0.31, "binding_that_remains_eV": 0.18, "spare_eV": 0.14, "gained_by_changes_of_spin_state_eV": 0.03, "drift_of_the_total_energy_%_of_the_kick": -0.5}], "the_slowest_flight_that_left": {"about": "In r²SCAN, after the kick of 6.75 eV. The rise, the kinetic energy and the pull are along the normal, for the centre of mass of the kicked atoms with any ligands that hung on them, less any that have broken away. Their moment is that within the PAW spheres, which hold only part of it.", "columns": ["fs", "rise_Å", "kinetic_energy_eV", "the_cell's_potential_energy_eV", "pull_back_eV_per_Å", "moment_μB"], "rows": [[12.98, 0.57, 5.45, 1.2, 4.07, 0.0], [25.93, 1.04, 3.27, 2.89, 4.77, 0.0], [45.68, 1.53, 0.97, 4.47, 4.91, 0.0], [207.19, 2.07, 2.39, 2.94, 0.38, 0.0], [225.35, 2.51, 1.36, 3.71, 3.63, 0.0], [275.06, 3.01, 0.28, 5.66, -0.69, 0.0]], "hardest_pull_eV_per_Å": 5.17, "at_a_rise_of_Å": 1.68, "as_AlCl₃_comes_clear": {"angle_from_the_normal_deg": 10, "kinetic_energy_of_its_sideways_motion_eV": 0.01, "kinetic_energy_of_its_rotation_and_vibration_eV": 2.35, "kinetic_energy_of_the_slab_eV": 0.55, "largest_move_of_an_atom_of_the_slab_Å": 0.84}}, "tests_of_the_method": {"The frozen removal energy in r²SCAN on a shifted 4×4 mesh": {"eV": 5.74, "difference_eV": -0.03, "difference_%": -0.6}}, "structure": {"about": "In Å, with atoms counted from 0.", "cell": [[9.77, 0.0, 0.0], [-4.885, 8.461, 0.0], [0.0, 0.0, 29.0]], "symbols": ["Al", "Al", "Al", "Al", "Al", "Al", "Al", "Al", "Al", "Al", "Al", "Al", "Al", "Al", "Al", "Al", "Al", "Al", "Al", "Al", "Al", "Al", "Al", "Al", "Al", "Al", "Al", "Al", "Al", "Al", "Al", "Al", "Al", "Al", "Al", "Al", "Al", "Al", "Al", "Al", "Al", "Al", "Al", "Al", "Al", "Al", "Al", "Al", "Al", "Al", "Al", "Al", "Al", "Al", "Al", "Al", "Al", "Al", "Al", "Cl", "Al", "Cl", "Cl", "Cl"], "positions": [[-1.628, 2.82, 2.0], [-1.628, 5.64, 2.0], [-4.071, 7.051, 2.0], [0.814, 1.41, 2.0], [0.814, 4.23, 2.0], [3.256, 0.0, 2.0], [3.256, 2.82, 2.0], [3.256, 5.64, 2.0], [0.814, 7.051, 2.0], [5.699, 1.41, 2.0], [5.699, 4.23, 2.0], [8.141, 0.0, 2.0], [-0.814, 1.41, 4.303], [-0.814, 4.23, 4.303], [-3.256, 5.64, 4.303], [1.628, 0.0, 4.303], [1.628, 2.82, 4.303], [-0.814, 7.051, 4.303], [4.071, 1.41, 4.303], [4.071, 4.23, 4.303], [1.628, 5.64, 4.303], [6.513, 0.0, 4.303], [6.513, 2.82, 4.303], [4.071, 7.051, 4.303], [-0.019, -0.008, 6.681], [-0.006, 2.813, 6.673], [-2.456, 4.217, 6.669], [-2.45, 7.026, 6.697], [2.426, 1.391, 6.677], [-0.011, 5.62, 6.657], [4.888, -0.019, 6.697], [4.886, 2.793, 6.672], [2.416, 4.217, 6.687], [2.431, 7.041, 6.696], [7.326, 1.396, 6.718], [4.867, 5.614, 6.679], [-4.09, 7.033, 9.06], [0.804, 1.41, 9.035], [-1.621, 2.835, 9.055], [-1.634, 5.596, 9.066], [3.248, -0.025, 9.03], [0.783, 4.235, 9.11], [0.804, 6.999, 9.054], [5.702, 1.405, 9.051], [3.252, 2.818, 9.045], [3.248, 5.624, 9.103], [8.16, -0.018, 9.086], [5.678, 4.215, 9.05], [1.615, 0.044, 11.376], [-0.815, 1.439, 11.37], [-0.835, 7.071, 11.34], [6.507, -0.013, 11.364], [-3.253, 5.659, 11.357], [1.649, 2.824, 11.346], [1.64, 5.641, 11.525], [4.081, 1.416, 11.358], [4.121, 4.229, 11.568], [4.082, 7.075, 11.564], [6.534, 2.806, 11.358], [4.104, 7.361, 14.321], [3.116, 5.593, 15.093], [7.841, -2.886, 17.171], [1.15, 5.514, 14.142], [4.226, 3.907, 14.297]], "held_atoms": [0, 1, 2, 3, 4, 5, 6, 7, 8, 9, 10, 11, 12, 13, 14, 15, 16, 17, 18, 19, 20, 21, 22, 23], "kicked_atoms": [60, 61], "direction_of_the_kick": [0, 0, 1], "moves_of_over_0.2_Å_by_the_end_of_the_trial_at_6.75_eV": {"Al 50": [0.05, -0.04, 0.19], "Al 53": [-0.03, 0.15, 0.19], "Al 54": [0.28, 0.05, 0.66], "Cl 59": [0.13, 0.02, 2.76], "Al 60": [0.38, -0.03, 3.29], "Cl 61": [-0.57, -0.12, 2.98], "Cl 62": [0.6, 0.29, 0.52], "Cl 63": [0.17, 0.11, 2.37]}}, "notes_on_the_results": {"doubts": ["A kick of 6.399 eV already tears Cl off the Al, which stays. So the kick that the Al needs doesn't show how strongly it's held.", "At 6.399 eV much binding remained where the trajectory stopped, 1.25 eV (20% of the kick). That usually means that the fragment still shares charge with the slab, which r²SCAN exaggerates. Any further loss to the slab is neglected."]}, "run_times": ["r²SCAN relaxation in VASP (64 atoms): 943 s on 32 vCPUs (Intel Xeon).", "single point in VASP (r²SCAN), 10 runs (59 to 64 atoms): 165 to 675 s each on 32 vCPUs (AMD EPYC, Intel Xeon).", "single points of a free atom or molecule in VASP, in several spin states (r²SCAN), 7 runs (2 to 5 atoms): 40 to 233 s each on 16 vCPUs (AMD EPYC, Intel Xeon).", "a leg of a r²SCAN trajectory in VASP, 14 runs (64 atoms): 319 to 10,369 s each on 32 vCPUs (AMD EPYC, Intel Xeon).", "single points in VASP (r²SCAN, r²SCAN+rVV10, PBEsol, RPBE), 2 runs (62 to 64 atoms): 148 to 241 s each on 32 vCPUs (Intel Xeon).", "single points of a free atom or molecule in VASP, in several spin states (r²SCAN, r²SCAN+rVV10, PBEsol, RPBE) (2 atoms): 37 s on 16 vCPUs (AMD EPYC).", "r²SCAN single point in VASP, with Bader's charges by critic2 (64 atoms): 200 s on 32 vCPUs (AMD EPYC)."]}